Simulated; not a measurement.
{"formula": "C2H11N2O4P", "space_group": "P2_1/c", "property": "relaxed structure and formation energy", "method": {"name": "r²SCAN+rVV10", "program": "dft", "known_error": "On molecular and organic crystals with hydrogen in our tests, none with a Hubbard U, it put 14 formation energies 0.1 eV per atom below their measured enthalpies, and made volumes 5% too small, on average. Its competing phases and elements may have used any of our builds. Put on one zero, their energies agreed within 0.13 meV per atom in nine of ten, but about one magnetic run in fifty ended in another state."}, "notes": ["The hull is built from a list of measured and predicted phases of these elements, in the same method. Most of those were relaxed by a learned potential and then loosely by DFT, which in a few left the potential's cell as it was.", "The formation energy leaves out zero-point energy, which matters with so much hydrogen, and in our tests those of compounds rich in N–H bonds lay 0.06 to 0.19 eV per atom below their measured enthalpies.", "The cohesive energy is relative to free atoms, and not to free molecules.", "An organic compound can lie far above the hull and still keep, since its bonds change only over high barriers.", "The groups are judged by their atoms' distances, and leave out bonds to metals.", "A label such as C1 counts that element's sites, in the structure's order.", "The formation energy is relative to graphite, H₂ molecules, black P (measured enthalpies usually start from red P or else from white P, which lies higher), O₂ molecules and N₂ molecules.", "Another structure of this formula may hold other molecules, as an isomer does, and then isn't a form of the same compound.", "In a crystal of molecules, the gap in r²SCAN+rVV10 was typically 35 to 45% narrower than by G₀W₀ in our tests."], "values": {"formation_energy_eV_per_atom": -0.849, "energy_above_hull_meV_per_atom": 61, "cohesive_energy_eV_per_atom": 4.13, "band_gap_eV": 5.56, "gap_is_direct": false, "least_direct_gap_eV": 5.59, "density_g_per_cm3": 1.62, "volume_Å3_per_atom": 8.08, "magnetic_order": "none", "covalent_groups_of_non_metals_per_formula_unit": {"C2H10N2": 1, "HPO4": 1}, "dimensions_of_bonding": 0, "is_polar": false, "nearest_neighbours_Å": {"H–O": 1.0, "H–N": 1.04, "C–H": 1.09, "P–O": 1.52}, "neighbours": {"C1 and C2": "2 H at 1.09 Å (108° apart), 1 N at 1.47 to 1.48 Å and 1 C at 1.52 Å (N–C–C 109 to 111°)", "H1, H2, H3 and H4": "1 C at 1.09 Å", "H5, H7, H8, H9 and H10": "1 N at 1.04 to 1.05 Å, facing 1 O at 1.64 to 1.74 Å (N–H···O 162 to 177°)", "H6": "1 N at 1.04 Å, facing 1 O at 1.80 Å (N–H···O 170°)", "H11": "1 O at 1.00 Å, facing 1 O at 1.57 Å (O–H···O 165°)", "P": "4 O at 1.52 to 1.59 Å", "O1": "1 H at 1.00 Å and 1 P at 1.59 Å", "O2, O3 and O4": "1 P at 1.52 to 1.54 Å", "N1 and N2": "3 H at 1.04 to 1.05 Å and 1 C at 1.47 to 1.48 Å"}, "lowest_mixture_of_other_formulas": [{"formula": "(NH4)2HPO4", "space_group": "P2_1/c", "share_of_atoms": 0.8, "formation_energy_eV_per_atom": -1.097, "structure_is_from": "the Materials Project"}, {"formula": "CH4", "space_group": "I-43m", "share_of_atoms": 0.125, "formation_energy_eV_per_atom": -0.258, "structure_is_from": "the Materials Project"}, {"formula": "C", "share_of_atoms": 0.075}], "energy_above_that_mixture_meV_per_atom": 61}, "measured": ["Measured at an unlisted temperature: a = 7.513 Å, b = 11.819 Å, c = 8.059 Å and β = 110.12° (Averbuch-Pouchot and Durif, Acta Crystallographica C, 1987; COD 2000050). The relaxed volume is 3.8% smaller. In the measured cell, the relaxed fractional coordinates put every atom but H within 0.13 Å of its measured place, and every H within 0.38 Å. A measured place of H is often rough, above all where it was found with X-rays, which hardly see H and put it too near the atom that it is bonded to.", "Measured: volume 8.16 Å³/atom (293 K, diffraction).", "Measured: volume 8.40 Å³/atom (diffraction)."], "structure": {"cell": {"a": 7.426, "b": 11.762, "c": 7.873, "beta": 109.96}, "sites": [["C", "4e", 0.0341, 0.0679, 0.2065], ["C", "4e", 0.0401, 0.6626, 0.2046], ["H", "4e", 0.0047, 0.1504, 0.4414], ["H", "4e", 0.0149, 0.2448, 0.2709], ["H", "4e", 0.0287, 0.0133, 0.7762], ["H", "4e", 0.0074, 0.5849, 0.438], ["H", "4e", 0.2929, 0.0468, 0.4226], ["H", "4e", 0.2928, 0.5084, 0.7247], ["H", "4e", 0.2989, 0.6589, 0.4218], ["H", "4e", 0.3028, 0.1347, 0.2522], ["H", "4e", 0.3053, 0.7364, 0.2397], ["H", "4e", 0.3051, 0.5908, 0.2343], ["H", "4e", 0.3361, 0.1799, 0.9971], ["P", "4e", 0.4135, 0.131, 0.7573], ["O", "4e", 0.3248, 0.1138, 0.9134], ["O", "4e", 0.3293, 0.2391, 0.6533], ["O", "4e", 0.3559, 0.0243, 0.6416], ["O", "4e", 0.3672, 0.6412, 0.6552], ["N", "4e", 0.2446, 0.0598, 0.2816], ["N", "4e", 0.2517, 0.663, 0.2808]], "relaxed_in": "r²SCAN+rVV10", "before_relaxation": {"source": "a measured one from the Crystallography Open Database", "space_group": "P2_1/c", "cell": {"a": 7.513, "b": 11.819, "c": 8.059, "beta": 110.12}, "sites": [["C", "4e", 0.0354, 0.0606, 0.2186], ["C", "4e", 0.0407, 0.659, 0.2074], ["H", "4e", 0.001, 0.162, 0.427], ["H", "4e", 0.007, 0.227, 0.274], ["H", "4e", 0.016, 0.006, 0.762], ["H", "4e", 0.024, 0.56, 0.419], ["H", "4e", 0.264, 0.043, 0.399], ["H", "4e", 0.279, 0.505, 0.738], ["H", "4e", 0.28, 0.657, 0.402], ["H", "4e", 0.281, 0.114, 0.251], ["H", "4e", 0.29, 0.72, 0.238], ["H", "4e", 0.291, 0.585, 0.219], ["H", "4e", 0.317, 0.166, 0.958], ["P", "4e", 0.4151, 0.136, 0.7581], ["O", "4e", 0.3223, 0.118, 0.9061], ["O", "4e", 0.3348, 0.2441, 0.6578], ["O", "4e", 0.3584, 0.0306, 0.6426], ["O", "4e", 0.3693, 0.645, 0.6527], ["N", "4e", 0.2436, 0.057, 0.2861], ["N", "4e", 0.2513, 0.6573, 0.2789]]}}, "notes_on_the_results": {"notes": ["DFT reaches this structure both by itself and after a learned potential has taken the relaxation's first steps. No distortion of lower symmetry was looked for, except any that an order of spins or orbitals brings, so the crystal may be unstable against one.", "The strongest bonds, judged by their lengths, form separate C₂H₁₀N₂ and HPO₄ groups, and the shortest contact between those is H–O at 1.57 Å. That joins two of one kind of part, and not parts of different kinds. Between atoms other than H it is O–O at 2.55 Å.", "Another structure of this formula, a measured one (COD 4325095) in space group P2_1/c too, lies 1 meV per atom above the crystal, which counts as a tie, and has nearly the same volume.", "No moments survive from a start with parallel spins.", "The band gap is indirect, from a point near k = (0.39, 0, −0.08) to Γ. The least direct gap lies at Γ. Here k is in the reciprocal axes of the conventional cell."]}, "run_times": {"relaxation_and_ground_state": ["The learned potential PET-MAD, first guess at the structure, which DFT may not use (80 atoms): 23 s on 4 vCPUs (Intel Xeon).", "r²SCAN+rVV10 single point, 2 runs (80 atoms, 20 k-points, spin-polarised): 19 to 20 s each on 16 vCPUs (Intel Xeon).", "r²SCAN+rVV10 relaxation, 3 runs (80 atoms): from 23 s (60 k-points, 2 steps) to 63 s (20 k-points, 10 steps) on 16 vCPUs (Intel Xeon), summing to 2.2 min.", "r²SCAN+rVV10 single point with band energies, 2 runs (80 atoms, 20 k-points): 17 s (bands at 21 k-points) and 28 s (bands at 69 k-points) on 16 vCPUs (Intel Xeon).", "Together these used 59 vCPU-minutes."]}}